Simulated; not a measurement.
{"formula": "Zn2SnO4", "space_group": "P4_122", "property": "self-trapping of a carrier as a small polaron", "of": {"carrier": "electron"}, "method": {"name": "r²SCAN supercell at one k-point, searched from several distortions in PBEsol, with the carrier's self-interaction avoided by taking its energy from an orbital of the distorted, neutral cell and its forces from a run with a twentieth of it", "program": "VASP 6.6.1, with our DFT code for the permittivities", "known_error": "In 34 cases in oxides and halides, of which only three were free holes, it agreed with measurement on whether a carrier traps itself."}, "notes": ["A starting distortion around a single atom was calculated for Sn and Zn, and for no other element.", "Only a few of the crystal's bonds and sites were distorted, so a trap elsewhere isn't ruled out.", "The values leave out spin–orbit coupling.", "The remaining notes are on the crystal's structure and ground state.", "The gap of an oxide of Zn, Cd, In or tetravalent Sn in r²SCAN is often half the real one."], "values": {"trapping_energy_eV": 0.0}, "structure": {"cell": {"a": 6.133, "c": 8.615}, "sites": [["Zn", "4a", 0, 0.2249, 0], ["Zn", "4c", 0.2538, 0.2538, 0.375], ["Sn", "4b", 0.5, 0.234, 0], ["O", "8d", 0.0102, 0.2554, 0.7561], ["O", "8d", 0.2574, 0.4776, 0.9901]], "relaxed_in": "r²SCAN", "starting_structure": "a calculated one from the Alexandria database"}, "ground_state": {"method": "r²SCAN", "program": "our DFT code", "energy_above_hull_meV_per_atom": 8, "magnetic_order": "none"}, "notes_on_the_results": {"notes": ["The supercell has 112 atoms, and its images lie 12.2 Å apart. In that cell, at one mean-value k-point, away from Γ, VASP relaxed four starting distortions with PBEsol, in which none bound the electron, and then the likeliest of them with r²SCAN. In r²SCAN, at that k-point, the undistorted cell's lowest empty orbital is 50% on O, 27% on Zn and 23% on Sn, counting only what lies within spheres about the atoms, which would miss much of it if it is s-like.", "No self-trapped electron was found. From the likeliest starting structure it spread too far to count as localised in both functionals, even when the forces that it exerts on the atoms were artificially increased. So the trapping energy is given as 0. A large polaron, wider than the cell, isn't ruled out."]}, "run_times": {"this_property": ["Our DFT code, r²SCAN DFPT Γ-point phonons, permittivity and Born charges with their ground state (28 atoms, 54 k-points, further k-points of its own for the field's response): 2.7 min on 16 vCPUs (AMD EPYC).", "pydefect, finite-size charge corrections: 3 s on 4 vCPUs (AMD EPYC)."]}}